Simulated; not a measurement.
{"formula": "Rh2(SO4)3", "space_group": "R-3", "property": "lattice thermal conductivity", "of": {"temperature_K": 600}, "method": {"name": "the phonons' Boltzmann equation with three-phonon, four-phonon and isotope scattering, and wave-like tunnelling between branches, on forces from r²SCAN", "program": "The DFT code, and phono3py 4.13, with our own scripts for the force constants, the four-phonon rates and the isotopes' scattering", "known_error": "In our test of r²SCAN near 300 K on 7 crystals with such strongly damped phonons, it was typically a factor of 1.4 from the measured value, and mostly too low. Our first tests had four-phonon rates from the quartic constants alone. With this record's method, on r²SCAN's or r²SCAN+rVV10's forces from the DFT code, 68 crystals' conductivities near 300 K lay a median of 12% above their measured values, and missed them by a factor of 1.3 on average. Most of those have no molecular ion."}, "notes": ["The crystal is taken as perfectly ordered, and any mixing of its elements on one kind of site, as in a solid solution, would usually lower the conductivity, and greatly if their masses differ widely.", "The conductivity is a mean over directions, for the perfect lattice as it is at 0 K, whether or not that survives to this temperature.", "The force constants were fitted to the forces in 48 randomly displaced supercells, with Born charges found by perturbation theory with r²SCAN.", "The strongest bonds set the cubic forces' share, which says little of a loosely held atom.", "The carriers' medians are weighted by the heat that each mode carries, and that of the free path needn't be the product of the other two. These medians follow whichever modes still carry the heat, so more scattering can raise them.", "Branches are counted from the lowest at each wavevector.", "The phonons' mesh has 225 wavevectors, and a listed mode's share of the heat is that of all its equivalent wavevectors together. The modes nearest Γ also stand for the longer waves that the mesh misses, so their shares, and those of the lowest frequencies, depend on the mesh. The four-phonon rates are sampled at random, so the lifetime and share of a mode that is scattered mostly that way can be far off.", "Tunnelling between branches is in the conductivity, and is left out of the shares of the heat and of the medians.", "The grains' walls are taken to scatter every phonon. The values by axis within one grain have the bulk crystal's tunnelling.", "An element's sites are numbered in the order in which the structure lists them.", "Wavevectors q are in the reciprocal axes of the conventional cell.", "The remaining notes are on the crystal's structure and ground state.", "In our tests on compounds of Rh, Ir, Pd, Pt or Au with oxygen or a halogen, the gap in r²SCAN was typically 30 to 50% narrower than HSE06's, which may itself be too wide."], "caution": "Some of these results are doubtful; see the notes after them.", "values": {"conductivity_W_per_m_K": 1.6, "conductivity_by_axis_W_per_m_K": {"a": 1.6, "b": 1.6, "c": 1.6}, "isotopically_pure_conductivity_W_per_m_K": 1.6, "conductivity_in_100_nm_grains_W_per_m_K": 1.5, "conductivity_by_axis_within_one_100_nm_grain_W_per_m_K": {"a": 1.4, "b": 1.4, "c": 1.5}, "frequency_below_which_heat_is_carried_in_100_nm_grains_cm-1": {"50%": 61, "90%": 211}, "percent_of_heat_by_the_lowest_three_branches_in_100_nm_grains": 57, "lattice_thermal_diffusivity_mm2_per_s": 0.56, "isochoric_heat_capacity_MJ_per_m3_K": 2.83, "heat_carriers": {"median_free_path_nm": 6.7, "median_speed_km_per_s": 2.8, "median_lifetime_ps": 2.4, "percent_of_heat_capacity_that_carries_half_the_heat": 0.55}, "frequency_below_which_heat_is_carried_cm-1": {"50%": 57, "90%": 201}, "percent_of_heat_by_frequency_cm-1": {"0 to 50": 40, "50 to 100": 30, "100 to 150": 12, "150 to 200": 8, "200 to 250": 4, "250 to 300": 2, "over 300": 5}, "percent_of_heat_by_branch": {"1": 20, "2": 24, "3": 18, "4": 3, "5": 3, "6": 2, "7 to 102": 30}, "modes_that_carry_the_most_heat": [{"branch": 3, "at": "q = (1/5, 0, 0)", "equivalent_wavevectors": 6, "frequency_cm-1": 53, "speed_km_per_s": 5.3, "lifetime_ps": 3.7, "percent_of_heat": 6.4}, {"branch": 2, "at": "q = (0, 1/5, 1/3)", "equivalent_wavevectors": 6, "frequency_cm-1": 32, "speed_km_per_s": 3.3, "lifetime_ps": 12, "percent_of_heat": 6.3}, {"branch": 1, "at": "q = (1/5, 0, 0)", "equivalent_wavevectors": 6, "frequency_cm-1": 29, "speed_km_per_s": 3.4, "lifetime_ps": 8.1, "percent_of_heat": 5.5}, {"branch": 2, "at": "q = (1/5, 0, 0)", "equivalent_wavevectors": 6, "frequency_cm-1": 36, "speed_km_per_s": 3.8, "lifetime_ps": 5.6, "percent_of_heat": 4.8}, {"branch": 3, "at": "q = (0, 0, 1/3)", "equivalent_wavevectors": 2, "frequency_cm-1": 27, "speed_km_per_s": 5.3, "lifetime_ps": 13, "percent_of_heat": 3.4}, {"branch": 1, "at": "q = (0, 1/5, 1/3)", "equivalent_wavevectors": 6, "frequency_cm-1": 31, "speed_km_per_s": 2.8, "lifetime_ps": 8.8, "percent_of_heat": 3.3}, {"branch": 1, "at": "q = (1/5, 0, 1/3)", "equivalent_wavevectors": 6, "frequency_cm-1": 34, "speed_km_per_s": 3.7, "lifetime_ps": 4.7, "percent_of_heat": 3.2}, {"branch": 2, "at": "q = (1/5, 0, 1/3)", "equivalent_wavevectors": 6, "frequency_cm-1": 38, "speed_km_per_s": 3.8, "lifetime_ps": 4.1, "percent_of_heat": 2.9}], "heat_capacity_weighted_anharmonic_linewidth_percent_of_frequency": 4.3, "cubic_forces_at_classical_thermal_displacements_percent_of_harmonic": 19, "four_phonon_percent_of_heat_carrying_phonons_scattering": 29, "tunnelling_percent_of_conductivity": 42}, "structure": {"cell": {"a": 8.128, "c": 22.187}, "sites": [["Rh", "6c", 0, 0, 0.1432], ["Rh", "6c", 0, 0, 0.346], ["S", "18f", 0.0021, 0.2933, 0.7495], ["O", "18f", 0.0021, 0.7873, 0.1909], ["O", "18f", 0.0529, 0.2163, 0.0869], ["O", "18f", 0.0976, 0.2357, 0.3999], ["O", "18f", 0.0963, 0.5279, 0.3701]], "relaxed_in": "r²SCAN", "starting_structure": "a calculated one from the Materials Cloud three-dimensional crystals database, as copied in the data set Massive Atomic Diversity"}, "ground_state": {"method": "r²SCAN", "program": "dft", "energy_above_hull_meV_per_atom": 0, "magnetic_order": "none"}, "notes_on_the_results": {"notes": ["The isotopes' scattering is by Tamura's formula, with each atom's density of modes from our own sum over 9,803 wavevectors, in place of phono3py's widths.", "The four-phonon rates are our own sum of the golden rule. Beside the quartic constants, their amplitude has the cubic ones in second order, which cancel much of the quartic term where stiff bonds swing.", "Resonances, which the three-phonon rates already count, are subtracted from the four-phonon ones, and a rate that then falls below zero is set to zero.", "The conductivity along c may not be converged, since the mesh of phonons has no more wavevectors along c than the coarser one that checks it.", "The conductivity would be 26% higher without four-phonon scattering, and unchanged in the relaxation-time approximation.", "Our own correction for the longest sound waves, which phono3py's mesh samples poorly, gives 9% of the conductivity.", "Tunnelling isn't calculated again for the mean values without four-phonon scattering, with one isotope of each element and in grains, but is held at 0.67 W/(m K).", "By the fitted force constants, the lowest optical mode at Γ is 82 cm⁻¹, with 83% of its kinetic energy on O (42% on O4 and 21% on O1) and 13% on Rh; and the lowest mode of the waves that double the cell, at q = (0, 0, 3/2), is 50 cm⁻¹, with 65% of its kinetic energy on O (37% on O1 and 12% on O4) and 27% on Rh (21% on Rh2).", "At 600 K its phonons are strongly damped. Heat then also shifts their frequencies, which is left out, and can change the value by a third or more.", "A separate calculation of its harmonic spectrum, by frozen waves, found no imaginary mode at its own wavevectors."]}, "run_times": {"this_property": ["Drawing of randomly displaced supercells: 3 s on 4 vCPUs (Intel Xeon).", "r²SCAN single point, 52 runs: from 13 s (102 atoms, 4 k-points) to 89 s (170 atoms, 9 k-points) on 16 vCPUs (AMD EPYC), summing to 28 min.", "r²SCAN DFPT permittivity and Born charges with their ground state (34 atoms, 50 k-points, further k-points of its own for the field's response): 24 s on 16 vCPUs (AMD EPYC).", "phono3py and our own script, phonon Boltzmann transport with three-phonon scattering and randomly sampled four-phonon processes, after a fit of force constants to given forces (34 atoms, 225 three-phonon q-points): 19 min on 16 vCPUs (Intel Xeon).", "Together these used 13 vCPU-hours."]}}